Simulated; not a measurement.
{"formula": "Y2ZrSe5", "space_group": "Pnma", "property": "electric field gradients and quadrupole couplings", "method": {"name": "r²SCAN", "program": "dft", "known_error": "In our tests on 74 crystals, 83 quadrupole couplings of various elements lay typically 10% from the measured ones, and within 25% four times in five, though small ones can be far off."}, "notes": ["The gradients are for atoms at rest. Vzz is the tensor's principal value of largest size. A coupling is the size of eQVzz/h, for the isotope's tabulated quadrupole moment Q (Stone, IAEA, INDC(NDS)-0833, 2021). A site's number counts its element's sites in the structure's order.", "The remaining notes are on the crystal's structure and ground state.", "The gap in r²SCAN is typically 20 to 30% too narrow, by our tests."], "caution": "Some of these results are doubtful; see the notes after them.", "structure": {"cell": {"a": 12.2, "b": 8.078, "c": 7.62}, "sites": [["Y", "8d", 0.1802, 0.0042, 0.0191], ["Zr", "4c", 0.4952, 0.25, 0.0792], ["Se", "4c", 0.2081, 0.25, 0.3076], ["Se", "4c", 0.3206, 0.25, 0.8284], ["Se", "4c", 0.4972, 0.25, 0.4495], ["Se", "8d", 0.096, 0.0372, 0.6597]], "relaxed_in": "r²SCAN", "starting_structure": "a guess, made by putting other elements into another crystal's structure, and relaxing or resizing it with learned potentials"}, "values": {"sites": {"Y": {"Vzz_1e21_V_per_m2": 3.17, "asymmetry": 0.93}, "Zr": {"Vzz_1e21_V_per_m2": 3.82, "asymmetry": 0.71, "Vzz_axis": "towards a neighbouring Se", "isotope": "91Zr", "quadrupole_coupling_size_MHz": 16.2, "highest_NQR_line_MHz": 4.5}, "Se1": {"Vzz_1e21_V_per_m2": 3.57, "asymmetry": 0.32}, "Se2": {"Vzz_1e21_V_per_m2": 2.53, "asymmetry": 0.67}, "Se3": {"Vzz_1e21_V_per_m2": 1.58, "asymmetry": 0.7}, "Se4": {"Vzz_1e21_V_per_m2": 5.2, "asymmetry": 0.64}}}, "ground_state": {"method": "r²SCAN", "program": "dft", "energy_above_hull_meV_per_atom": 42, "magnetic_order": "none"}, "notes_on_the_results": {"notes": ["Where the asymmetry is near 1, Vzz's sign and axis say little."]}, "run_times": {"this_property": ["r²SCAN single point with electric field gradients (32 atoms, 75 k-points): 42 s on 16 vCPUs (Intel Xeon)."]}}